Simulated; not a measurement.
{"formula": "Nb2SbO7F", "space_group": "Cmmm", "property": "lattice thermal conductivity", "of": {"temperature_K": 300}, "method": {"name": "harmonic phonons by finite displacements in r²SCAN", "program": "Our DFT code for the forces and phonopy 4.13 for the interpolation, with our own scripts for the force constants and sums", "known_error": "In our tests of r²SCAN, 11 of 136 crystals with a measured structure had an imaginary mode, and in 7 crystals whose lowest mode was at 20i to 73i cm⁻¹, VASP's lay within 9 cm⁻¹ of it."}, "notes": ["The values leave out spin–orbit coupling.", "The remaining notes are on the crystal's structure and ground state.", "The gap in r²SCAN is typically 20 to 30% too narrow, by our tests."], "caution": "Some of these results are doubtful; see the notes after them.", "structure": {"cell": {"a": 6.45, "b": 10.726, "c": 3.817}, "sites": [["Nb", "4i", 0, 0.304, 0], ["Sb", "2a", 0, 0, 0], ["O", "2d", 0, 0, 0.5], ["O", "4j", 0, 0.3207, 0.5], ["O", "8p", 0.1871, 0.1481, 0], ["F", "2b", 0.5, 0, 0]], "relaxed_in": "r²SCAN", "starting_structure": "a calculated one, made by putting other elements into a structure from the Materials Project or the Crystallography Open Database and relaxing it with the learned potential PET-OMat"}, "values": {"conductivity_W_per_m_K": null}, "ground_state": {"method": "r²SCAN", "program": "our DFT code", "energy_above_hull_meV_per_atom": 0, "magnetic_order": "none"}, "notes_on_the_results": {"notes": ["No conductivity was calculated, since the Boltzmann equation needs every phonon to be real.", "There are imaginary modes at 4 of the 9 wavevectors that were calculated. The lowest calculated mode is 175i cm⁻¹ at Γ. It has 50% of its kinetic energy on Nb and 37% on O, and moves the atoms mostly along c. O moves furthest. So the crystal would distort at 0 K, unless zero-point motion prevents it. Heat can make such a structure stable, which harmonic phonons can't show."]}, "run_times": {"this_property": ["Our DFT code, r²SCAN single point (11 atoms, 256 k-points): 11 s on 4 vCPUs (AMD EPYC).", "Our DFT code, r²SCAN single point, 74 runs: from 7 s (11 atoms, 256 k-points) to 66 s (44 atoms, 64 k-points) on 16 vCPUs (AMD EPYC), summing to 28 min.", "Our DFT code, r²SCAN DFPT permittivity and Born charges with their ground state (11 atoms, 120 k-points, further k-points of its own for the field's response): 11 s on 16 vCPUs (AMD EPYC).", "phonopy, phonon spectrum and thermal properties from given force constants (11 atoms): 3 s on 4 vCPUs (AMD EPYC).", "phonopy, phonon density of states from given force constants (11 atoms): 2 s on 4 vCPUs (AMD EPYC).", "Together these used 7.6 vCPU-hours."]}}